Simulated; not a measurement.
{"formula": "AgCu2AsS4", "space_group": "I-42m", "property": "point defect", "of": {"defect": "Cu vacancy"}, "method": {"name": "HSE06 supercell at one k-point, with the atoms held where r²SCAN left them after a search in PBEsol, and corrected for its size", "program": "VASP 6.6.1, with our DFT code for the band gap and the permittivities, and pydefect 0.10.1 for the correction", "known_error": "This sort of defect wasn't checked systematically, but donors' levels deeper than 0.1 eV were 0.3 eV from measured ones on average, and anion vacancies' 0.5 eV."}, "notes": ["A shallow level's depth isn't the hybrid's own, since the model takes its mass and permittivity from the study in r²SCAN.", "The remaining notes are on the crystal's structure and ground state.", "r²SCAN puts Cu's and Ag's filled d levels too high, so such a compound's gap is typically 0.6 to 1.1 eV too narrow, and can close."], "caution": "Some of these results are doubtful; see the notes after them.", "values": {"host_band_gap_eV": 1.2, "stable_charges": [0, -1], "transition_levels": [{"charges": "0/-1", "above_valence_band_eV": 0.04, "below_conduction_band_eV": 1.16, "kind": "shallow acceptor"}]}, "structure": {"cell": {"a": 5.53, "c": 10.172}, "sites": [["Ag", "2a", 0, 0, 0], ["Cu", "4d", 0, 0.5, 0.25], ["As", "2b", 0, 0, 0.5], ["S", "8i", 0.2265, 0.2265, 0.3661]], "relaxed_in": "r²SCAN", "starting_structure": "a calculated one from the Alexandria database"}, "ground_state": {"method": "r²SCAN", "program": "our DFT code", "energy_above_hull_meV_per_atom": 21, "magnetic_order": "none"}, "notes_on_the_results": {"notes": ["Charges from +1 to −1 were calculated, in a supercell of 48 atoms whose images lie 10.1 Å apart. There, at one mean-value k-point, away from Γ, VASP relaxed six defect structures with PBEsol, and then, with r²SCAN, the best at each charge that the defect held. A relaxation stops, often at its first step in the second functional, once it is predicted to gain under 4 meV more in the first or 8 meV in the second, and that gain is counted. One that runs out of steps may have up to 50 meV left. The size correction (after Kumagai and Oba) uses a static permittivity of 12.1 to 13.4 by axis, from our DFT code's perturbation theory with r²SCAN. That functional gives this crystal a direct gap of only 0.41 eV, so the permittivity is a rough one, from a coarse k-mesh that avoids the points of high symmetry.", "VASP then ran HSE06 on two of the defect's structures and on the perfect cell, with the atoms held. Those are the states that were stable in r²SCAN or might become so, and the hybrid hasn't tested any other charge. The valence-band top is the perfect cell's highest level, moved by r²SCAN's step from its k-point to the true top, and the gap of 1.2 eV is HSE06's by our DFT code.", "As the Fermi level rises through the gap, the defect's charge goes from 0 to −1. (0/−1) is shallow: no deeper state of its hole was found, and a hydrogen-like model with a calculated band mass of 0.47 free-electron masses binds it by roughly 0.04 eV. No positive state was found to be stable in the gap.", "Counting from the valence-band top, the study from r²SCAN's energies, in the same gap, has (0/−1) shallow, about 0.04 eV from the valence-band top by a hydrogen-like model.", "At a charge of −1, its 4 nearest S (at first 2.29 Å away) move about 0.05 Å inwards.", "In HSE06 some of the charge is in a band at a charge of 0, so that state is left out.", "These further numbers aren't settled. A state at a charge of 0 isn't counted, since some of the charge is in a band. If it is counted, then by HSE06's own states, at 0 and −1, (0/−1) lies 0.03 eV inside the valence band. The energy of so spread a hole depends on the cell. At its one k-point, the perfect crystal's highest filled level lies 0.24 eV below the valence-band top, and the hole gains up to 0.14 eV by exchange with itself."]}, "run_times": {"this_property": ["Our DFT code, r²SCAN single point (8 atoms, 75 k-points): 4 s on 4 vCPUs (AMD EPYC 9R45).", "Our DFT code, HSE06 single point with band energies (8 atoms, 5×5×5 k-mesh, bands at 1 k-point): 59 s on 16 vCPUs (AMD EPYC).", "Our DFT code, r²SCAN single point with band energies (8 atoms, 147 k-points, bands at 4 k-points): 10 s on 4 vCPUs (AMD EPYC).", "Our DFT code, r²SCAN DFPT permittivity and Born charges with their ground state (8 atoms, 75 k-points): 13 min on 4 vCPUs (Intel Xeon Platinum 8488C).", "Our DFT code, r²SCAN DFPT Γ-point phonons with their ground state (8 atoms, 75 k-points): 22 min on 4 vCPUs (Intel Xeon 6975P-C).", "pydefect, finite-size charge corrections, 6 runs: 2 s each on 4 vCPUs (Intel Xeon), summing to 12 s.", "Its runs, timed or not, include those on the perfect crystal, and the semilocal search for the defect's structures."]}}